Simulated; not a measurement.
{"formula": "Sr3AlSb3", "space_group": "Cmce", "property": "Mössbauer parameters", "of": {"nucleus": "121Sb"}, "method": {"name": "r²SCAN+rVV10", "program": "dft", "known_error": "In our tests its isomer shifts missed 16 measured ones by 0.5 mm/s on average, and its quadrupole couplings missed 83 measured ones of various elements, three of them Sb's, by 10% in the median."}, "notes": ["The parameters are for atoms at rest. Velocities are for the γ ray of 37.13 keV. The coupling is eQVzz, for the ground level's tabulated quadrupole moment Q of −543 mb (Stone, IAEA, INDC(NDS)-0833, 2021). A site's number counts its element's sites in the structure's order.", "The isomer shift is against InSb, from the density at the nucleus by a straight line that is fitted to the measured shifts of 16 sites. In our tests that line put InSb itself at +0.47 mm/s, and not at zero. How well it ranks similar crystals hasn't been tested.", "Spin–orbit coupling is left out, which can move the gradients at and beside Sb. In our tests it moved some heavy elements' by next to nothing, and Bi's in Bi₂Se₃ by over half.", "The remaining notes are on the crystal's structure and ground state.", "Without spin–orbit coupling, a narrow gap in r²SCAN+rVV10 of a compound of Sb, Te, Hg or Tl can be too wide as well as too narrow.", "With spin–orbit coupling a gap in r²SCAN+rVV10 is usually too narrow, so it needn't be nearer the real one than the gap without."], "caution": "The crystal's structure or ground state is in some doubt; see the notes after the results.", "structure": {"cell": {"a": 20.419, "b": 6.906, "c": 13.525}, "sites": [["Sr", "8f", 0, 0.1888, 0.1466], ["Sr", "16g", 0.1758, 0.1968, 0.8702], ["Al", "8d", 0.4138, 0, 0], ["Sb", "8f", 0, 0.2126, 0.3929], ["Sb", "16g", 0.1605, 0.2114, 0.6223]], "relaxed_in": "r²SCAN+rVV10", "starting_structure": "a calculated one from the Materials Project"}, "values": {"sites": {"Sb1": {"isomer_shift_mm_per_s": 1.17, "quadrupole_coupling_mm_per_s": 6.65, "Vzz_1e21_V_per_m2": -15.2, "asymmetry": 0.6, "Vzz_axis": "at 89° to its shortest bond (to Al)"}, "Sb2": {"isomer_shift_mm_per_s": 1.3, "quadrupole_coupling_mm_per_s": -7.25, "Vzz_1e21_V_per_m2": 16.5, "asymmetry": 0.34, "Vzz_axis": "towards a neighbouring Al"}}, "mean_isomer_shift_mm_per_s": 1.26}, "ground_state": {"method": "r²SCAN+rVV10", "program": "dft", "energy_above_hull_meV_per_atom": 0, "magnetic_order": "none"}, "notes_on_the_results": {"notes": ["By Löwdin's projections, Sb1's valence shell holds 1.46 s and 3.87 p electrons, of which the p orbital along the axis of Vzz holds 1.44 electrons, and the two across it 1.22 each on average; Sb2's valence shell holds 1.47 s and 3.98 p electrons, of which the p orbital along the axis of Vzz holds 1.16 electrons, and the two across it 1.41 each on average. These counts move charge from anions to cations, so they compare only between sites with like neighbours, and to about 0.03 electron. In our tests such counts followed large changes of a gradient, but not always those of about 10%. In a few test crystals an s electron was worth about −19 mm/s of shift, and a p electron +1.", "The remaining notes are on the crystal's structure and ground state.", "The ground state's band edges weren't searched for again with spin–orbit coupling, so its gap with that may be too wide."]}, "run_times": {"this_property": ["r²SCAN+rVV10 single point with electric field gradients (28 atoms, 48 k-points): 22 s on 16 vCPUs (AMD EPYC).", "r²SCAN+rVV10 single point (28 atoms, 48 k-points): 37 s on 16 vCPUs (AMD EPYC).", "Together these used 16 vCPU-minutes."]}}